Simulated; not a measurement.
{"formula": "Pb2GeI6", "space_group": "R-3m", "property": "relaxed structure and formation energy", "method": {"name": "r²SCAN+rVV10", "program": "dft", "known_error": "On layered crystals in our tests, it missed measured formation enthalpies by 0.08 eV per atom and volumes by 1.9% on average. Its competing phases and elements may have used any of our builds. Put on one zero, their energies agreed within 0.13 meV per atom in nine of ten, but about one magnetic run in fifty ended in another state."}, "notes": ["The values with spin–orbit coupling rest on a further run, with no atom moved. All the others leave it out. In our tests on four compounds of Pb, formation energies lay 0.12 eV per atom below measured enthalpies on average without the coupling, and 0.03 below with it.", "The hull is built from a list of measured and predicted phases of these elements, in the same method. Most of those were relaxed by a learned potential and then loosely by DFT, which in a few left the potential's cell as it was.", "Without spin–orbit coupling, which lowers free atoms of Tl, Pb, Bi and Po, the cohesive energy is too high.", "A label such as I1 counts that element's sites, in the structure's order.", "Through its 6 I, Pb shares edges with 6 Pb. Through its 6 I, Ge shares edges with 6 Ge.", "The formation energy is relative to fcc Pb, diamond Ge and solid I₂.", "Our list of phases has no other structure of this formula, so none was compared.", "Without spin–orbit coupling, the gap in r²SCAN+rVV10 of a halide of Tl or Pb is typically about 10% too narrow.", "With spin–orbit coupling a gap in r²SCAN+rVV10 is usually too narrow, so it needn't be nearer the real one than the gap without."], "structure": {"cell": {"a": 4.427, "c": 63.453}, "sites": [["Pb", "6c", 0, 0, 0.4429], ["Ge", "3a", 0, 0, 0], ["I", "6c", 0, 0, 0.0788], ["I", "6c", 0, 0, 0.1929], ["I", "6c", 0, 0, 0.3072]], "relaxed_in": "r²SCAN+rVV10", "before_relaxation": {"source": "a calculated one, made by putting other elements into a structure from the Materials Project or the Crystallography Open Database and relaxing it with the learned potential PET-OMat", "space_group": "R-3m", "cell": {"a": 4.539, "c": 67.515}, "sites": [["Pb", "6c", 0, 0, 0.444], ["Ge", "3a", 0, 0, 0], ["I", "6c", 0, 0, 0.0821], ["I", "6c", 0, 0, 0.1942], ["I", "6c", 0, 0, 0.3092]]}}, "values": {"formation_energy_eV_per_atom": -0.578, "energy_above_hull_meV_per_atom": 12, "cohesive_energy_eV_per_atom": 2.69, "band_gap_eV": 2.02, "gap_is_direct": true, "least_direct_gap_eV": 2.02, "density_g_per_cm3": 5.77, "volume_Å3_per_atom": 39.89, "magnetic_order": "none", "formation_energy_with_spin_orbit_eV_per_atom": -0.517, "band_gap_with_spin_orbit_eV": 1.78, "least_direct_gap_with_spin_orbit_eV": 1.78, "dimensions_of_bonding": 2, "is_polar": false, "nearest_neighbours_Å": {"Ge–I": 3.05, "Pb–I": 3.22}, "neighbours": {"Pb": "6 I at 3.22 Å [PbI₆ octahedron, angles 87 to 93°]", "Ge": "6 I at 3.05 Å [GeI₆ octahedron, angles 87 to 93°]", "I1": "3 Pb at 3.22 Å", "I2": "3 Pb at 3.22 Å", "I3": "3 Ge at 3.05 Å"}, "lowest_mixture_of_other_formulas": [{"formula": "PbI2", "space_group": "P6_3mc", "share_of_atoms": 0.667, "formation_energy_eV_per_atom": -0.732, "structure_is_from": "the Materials Project"}, {"formula": "GeI2", "space_group": "R-3m", "share_of_atoms": 0.333, "formation_energy_eV_per_atom": -0.307, "structure_is_from": "the Materials Project"}], "energy_above_that_mixture_meV_per_atom": 12}, "notes_on_the_results": {"notes": ["DFT reaches this structure both by itself and after a learned potential has taken the relaxation's first steps. No distortion of lower symmetry was looked for, except any that an order of spins or orbitals brings, so the crystal may be unstable against one.", "The strongest bonds, judged by their lengths, form layers, and the shortest contact between those is I–I at 4.20 Å.", "No moments survive from a start with parallel spins.", "The band gap is direct, at the zone-boundary point k = (0, 0, 1.5). Here k is in the reciprocal axes of the conventional cell."]}, "run_times": {"relaxation_and_ground_state": ["The learned potential PET-MAD, first guess at the structure, which DFT may not use (9 atoms): 11 s on 4 vCPUs (Intel Xeon).", "r²SCAN+rVV10 single point, 3 runs (9 atoms, 25 k-points): from 4 s to 14 s (spin-polarised) on 4 vCPUs (Intel Xeon 6975P-C), summing to 27 s.", "r²SCAN+rVV10 relaxation, 4 runs (9 atoms): from 4 s (25 k-points, 2 steps) to 22 s (169 k-points, 2 steps) on 4 vCPUs, summing to 49 s.", "r²SCAN+rVV10 single point with band energies, 3 runs (9 atoms, 25 k-points): from 7 s (bands at 18 k-points) to 15 s (bands at 36 k-points) on 4 vCPUs, summing to 33 s.", "r²SCAN+rVV10+SOC single point with band energies (9 atoms, 25 k-points, bands at 10 k-points): 14 s on 4 vCPUs (AMD EPYC 9R45).", "r²SCAN+rVV10+SOC single point with band energies (9 atoms, 25 k-points, with a search for the band edges over many further k-points): 3 s on one H100 GPU.", "Together these used 8.9 vCPU-minutes and 3 s of an H100."]}}